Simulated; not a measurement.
{"formula": "Ta2Ni3B2", "space_group": "Cmmm", "property": "electric field gradients and quadrupole couplings", "method": {"name": "r²SCAN", "program": "our DFT code", "known_error": "In our tests on 74 crystals, 83 quadrupole couplings of various elements lay typically 10% from the measured ones, and within 25% four times in five, though small ones can be far off."}, "notes": ["The gradients are for atoms at rest. Vzz is the tensor's principal value of largest size. A coupling is the size of eQVzz/h, for the isotope's tabulated quadrupole moment Q (Stone, IAEA, INDC(NDS)-0833, 2021). A site's number counts its element's sites in the structure's order.", "Spin–orbit coupling is left out, which can move the gradients at and beside Ta. In our tests it moved some heavy elements' by next to nothing, and Bi's in Bi₂Se₃ by over half."], "caution": "Some of these results are doubtful; see the notes after them.", "values": {"sites": {"Ta": {"Vzz_1e21_V_per_m2": -6.48, "asymmetry": 0.02, "isotope": "181Ta", "quadrupole_coupling_size_MHz": 497, "highest_NQR_line_MHz": 106}, "Ni1": {"Vzz_1e21_V_per_m2": 8.06, "asymmetry": 0.23, "isotope": "61Ni", "quadrupole_coupling_size_MHz": 31.6, "highest_NQR_line_MHz": 15.9}, "Ni2": {"Vzz_1e21_V_per_m2": 3.79, "asymmetry": 0.17, "isotope": "61Ni", "quadrupole_coupling_size_MHz": 14.8, "highest_NQR_line_MHz": 7.45}, "B": {"Vzz_1e21_V_per_m2": 0.12, "asymmetry": 0.62, "Vzz_axis": "along b", "isotope": "11B", "quadrupole_coupling_size_MHz": 0.114, "highest_NQR_line_MHz": 0.061}}}, "structure": {"cell": {"a": 3.033, "b": 15.52, "c": 3.264}, "sites": [["Ta", "4i", 0, 0.1664, 0], ["Ni", "2a", 0, 0, 0], ["Ni", "4j", 0, 0.4235, 0.5], ["B", "4j", 0, 0.2802, 0.5]], "relaxed_in": "r²SCAN", "starting_structure": "a calculated one from the Alexandria database"}, "ground_state": {"method": "r²SCAN", "program": "our DFT code", "energy_above_hull_meV_per_atom": 111, "magnetic_order": "none"}, "notes_on_the_results": {"notes": ["By Löwdin's projections, B's p orbital along the axis of Vzz holds 0.95 electrons, and the two across it 0.91 each on average. These counts move charge from anions to cations, so they compare only between sites with like neighbours, and to about 0.03 electron. In our tests an imbalance of under 0.2 electron followed the gradient poorly.", "The gradient at Ni1 and Ni2 is less sure than the known error says. In our repeats of gradients over 0.3 × 10²¹ V/m² that passed our other checks, our DFT code's and VASP's sizes differed by over a quarter at 17 of 48 sites of Ni and 12 of 44 of Ir, against 4% of all others.", "At Ta, Ni1 and Ni2, a coarser mesh of k-points may change the gradient by up to a quarter, or by 0.04 × 10²¹ V/m² where it is small."]}, "run_times": {"this_property": ["Our DFT code, r²SCAN single point with electric field gradients, 2 runs (7 atoms): 10 s (2,340 k-points) and 23 s (5,120 k-points) on 16 vCPUs (AMD EPYC).", "Our DFT code, r²SCAN single point (7 atoms, 1,404 k-points): 34 s on 4 vCPUs (AMD EPYC).", "Together these used 11 vCPU-minutes."]}}